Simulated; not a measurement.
{"formula": "NaO2", "space_group": "Pbca", "property": "orbital make-up of the electronic states", "method": {"name": "r²SCAN, with Löwdin's projections of the states", "program": "our DFT code", "known_error": "In our tests on 61 crystals, our DFT code and VASP agreed within 0.05 eV on a centre and 1 point on a share nine times in ten, but another choice of orbitals often changes a share by 10 to 60% of itself, and typically moves a centre by 0.1 eV, or by 0.3 for an early metal's d and 0.7 for a metal's p."}, "notes": ["Our DFT code projects the states on free atoms' orbitals, made orthogonal by Löwdin's method, and our own script averages over energy, so counts and shares are approximate.", "The remaining notes are on the crystal's structure and ground state.", "The crystal's structure is within 0.1 Å of space group Cmce.", "Where the moments lie on non-metals, the gap in r²SCAN can be far narrower than a hybrid functional's.", "r²SCAN can choose the wrong magnetic order, or give one to a crystal that really has none."], "caution": "The crystal's structure or ground state is in some doubt; see the notes after the results.", "values": {"filled_shells": null, "shares_of_the_band_edges_percent": null}, "structure": {"cell": {"a": 4.826, "b": 5.623, "c": 5.623}, "sites": [["Na", "4a", 0, 0, 0], ["O", "8c", 0.0039, 0.0858, 0.4177]], "relaxed_in": "r²SCAN", "starting_structure": "a calculated one from the Materials Project"}, "ground_state": {"method": "r²SCAN", "program": "our DFT code", "energy_above_hull_meV_per_atom": 0, "magnetic_order": "ferromagnetic", "kind_of_order_is_decided_in_this_method": false}, "notes_on_the_results": {"notes": ["A run for this analysis departs from the ground state's: the bands overlap by at least 0.01 eV where they had a gap of 0.21, though this report still divides filled states from empty ones at the valence-band top. So one of the two isn't converged, or they are in different states. For that reason its figures, which follow, don't count as the crystal's values. Filled states per atom, of the shells that this analysis covers, with their centre, and in brackets their mean energies around the 10% and the 90% mark: O 2p, 4.3 electrons at −4.69 eV (−7.27 to −0.61). Energies are from the valence-band top, and states are counted down to −12 eV. A shell may have gaps between its marks, and a little weight in a distant band can pull either one far out.", "A run for this analysis departs from the ground state's: the bands overlap by at least 0.01 eV where they had a gap of 0.21, though this report still divides filled states from empty ones at the valence-band top. So one of the two isn't converged, or they are in different states. For that reason its figures, which follow, don't count as the crystal's values. States within 0.3 eV of the valence-band top: 98% O 2p. The highest filled state itself is 99% O 2p. States within 0.3 eV of the conduction-band bottom: 98% O 2p. The lowest empty state itself is 97% O 2p and 3% in other orbitals. The analysis covers only O 2p, so any other shell, such as the s of Na, counts among the other orbitals, however large its part. The other spin's edge lies 0.47 eV below the top and 4.41 eV above the bottom. The top and the bottom have the same spin.", "The remaining notes are on the crystal's structure and ground state.", "The crystal's relaxation moved far from the starting structure.", "The crystal's relaxation began in space group Pa-3 with 12 atoms in the primitive cell, and didn't keep that symmetry.", "The magnetic order is undecided, since an order that lay near or below parallel spins in rougher runs has no final run on this structure.", "The gap depends on the magnetic order: on the k-points of the final runs in r²SCAN, an order with opposed spins at +3.5 meV per O has a gap about 0.4 eV wider than the given order's."]}, "run_times": {"this_property": ["Our DFT code, r²SCAN single point with density of states, 2 runs (12 atoms, 1,200-point k-mesh for the density of states, spin-polarised): 27 s (150 k-points) and 65 s (576 k-points) on 16 vCPUs (AMD EPYC)."]}}